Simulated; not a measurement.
{"material": "amorphous Ge₄₄Sb₂₅Se₃₁", "family": "infrared chalcogenide glasses", "design": {"base": "Ge", "second": "Se", "second_percent": 31, "third": "Sb", "third_percent": 25, "fourth": null, "fourth_percent": 0}, "nominal_atomic_percent": {"Ge": 44.0, "Sb": 25.0, "Se": 31.0}, "method": "One cell of this glass, which learned potentials quenched from the melt and DFT then relaxed. One cell's values scatter about the glass's. The melts were cooled under a load, which was chosen to bring six trial glasses near their measured densities. So fast a quench leaves more disorder than a real glass has, and the composition may really crystallise or unmix. VASP then calculated the cells in r²SCAN+rVV10 at one k-point, without spin. A cell counts as relaxed if no force is over 0.15 eV/Å. A learned potential proposes how the ions follow a strain or a field, and directions in which it slides are pinned. That can leave one cell's modulus a fifth too high. The moduli are Voigt's averages, an upper bound. Neighbours are counted within 0.4 Å of the sum of their covalent radii but not across four-membered rings, and their means are over the atoms. The mean bond length averages each kind of bond's median. The formation energy is from the elements' crystals and molecules, whose runs had their own cutoff and k-meshes, with no correction. The electrons' responses are plain r²SCAN's. The spectrum is of independent electrons on a finer mesh, with the empty bands raised by HSE06's shift. Tauc's line is fitted where α is 100,000 to 400,000 per cm. The index is at 1550 nm, from that spectrum alone. The index leaves out the defects' absorption, below the Tauc gap or under 0.25 eV in r²SCAN. A nearly gapless cell's index can be a fifth from the others'.", "check_against_measurements": {"summary": "Against measurements on chalcogenide films and glasses, this method's mean error, and its root-mean-square error in a change, were: density 3% low and 4% (32 cases, and 1 with no value); Young's modulus 14% low and 20% (32 cases); index 7% high and 11% (18 cases); dielectric constant κ 4% high and 24% (8 cases, and 2 with no value); Tauc gap 22% low and 29% (27 cases). Over amorphous materials of all sorts, they were 1% high and 2% for 50 bond lengths, and 1% high and 13% for 53 coordination numbers. Between like materials the Tauc gap did no better than predicting no change. There were too few cases to judge dielectric constant κ. No formation energy or thermal conductivity was compared.", "properties": {"density": {"bar": "met", "least_change_taken_as_resolved": "10%"}, "Young's modulus": {"bar": "missed, with an error in a change of 20%, against a bar of 13% and 44% for predicting no change", "least_change_taken_as_resolved": "22%"}, "refractive index": {"bar": "missed, with an error in a change of 11%, against a bar of 3.5% and 22% for predicting no change", "least_change_taken_as_resolved": "13%"}, "mean bond length": {"bar": "missed, with an error in a change of 2.7% among films, against a bar of 2% and 22% for predicting no change", "least_change_taken_as_resolved": "4%"}, "mean coordination number": {"bar": "missed, with an error in a change of 13% (15% among films), against a bar of 10% and 69% for predicting no change", "least_change_taken_as_resolved": "17%"}}, "failed": {"Tauc gap, between like materials": "an error in a change of 29%, against a bar of 9% and 24% for predicting no change"}}, "atoms_in_the_cell": {"Ge": 45, "Sb": 26, "Se": 32}, "density_g_per_cm3": 5.187, "youngs_modulus_gpa": 36.517, "mean_coordination": 3.204, "mean_bond_length_angstrom": 2.573, "formation_energy_ev_per_atom": -0.003, "bulk_modulus_gpa": 24.518, "shear_modulus_gpa": 14.586, "failures": [], "structure_from_the_learned_potential": {"cubic_cell_side_angstrom": 14.166, "positions_angstrom": {"Ge": [[13.444, 2.016, 3.338], [13.94, 5.443, 2.347], [10.026, 3.597, 2.035], [10.534, 8.07, 6.878], [1.756, 0.487, 5.58], [0.677, 13.757, 7.631], [12.809, 9.536, 13.997], [4.207, 3.947, 4.72], [11.225, 12.079, 11.818], [8.231, 2.599, 9.421], [11.133, 4.13, 14.039], [8.345, 3.186, 11.922], [8.416, 11.546, 13.836], [12.568, 5.308, 4.492], [1.563, 7.041, 1.688], [9.468, 1.267, 13.138], [5.881, 0.314, 6.931], [12.287, 11.947, 14.052], [6.296, 4.13, 5.996], [3.734, 6.368, 2.67], [6.224, 3.595, 8.421], [8.198, 5.818, 1.202], [2.381, 0.314, 11.615], [6.681, 8.46, 9.005], [3.29, 11.483, 3.19], [7.224, 6.348, 6.035], [0.408, 9.441, 7.552], [1.239, 3.854, 10.574], [9.856, 13.693, 2.605], [1.681, 11.247, 1.263], [4.225, 14.058, 13.207], [4.881, 11.819, 14.135], [13.951, 6.517, 12.789], [12.47, 5.998, 0.48], [2.673, 2.673, 6.085], [9.18, 6.104, 7.586], [11.084, 11.65, 2.001], [11.291, 1.523, 2.251], [2.964, 12.535, 5.406], [0.923, 4.221, 6.961], [7.617, 2.585, 4.649], [0.342, 9.25, 1.585], [10.532, 10.281, 8.03], [4.905, 12.254, 6.905], [2.698, 14.069, 9.199]], "Sb": [[12.023, 1.653, 13.792], [12.904, 6.768, 6.723], [7.538, 7.272, 3.534], [12.174, 13.679, 8.106], [10.375, 3.427, 8.09], [12.999, 10.265, 3.557], [8.106, 0.113, 8.395], [7.912, 14.117, 0.72], [8.856, 13.215, 5.123], [4.156, 1.886, 8.137], [5.561, 5.482, 10.129], [10.703, 7.98, 0.604], [6.68, 12.994, 10.545], [12.519, 11.249, 9.641], [11.987, 1.639, 10.035], [5.247, 8.52, 2.314], [9.508, 9.234, 4.695], [10.007, 1.774, 5.584], [2.617, 7.998, 10.225], [11.166, 11.69, 5.838], [5.909, 4.107, 12.748], [7.942, 10.783, 8.583], [4.344, 3.806, 2.063], [0.319, 13.442, 0.359], [6.932, 10.825, 5.901], [7.358, 3.13, 1.987]], "Se": [[13.195, 3.151, 5.509], [2.021, 6.332, 13.562], [6.441, 6.458, 13.809], [2.069, 2.606, 12.401], [0.799, 3.294, 2.029], [0.335, 8.25, 5.355], [0.355, 2.475, 8.796], [9.026, 10.427, 1.732], [6.469, 10.327, 13.276], [4.277, 12.147, 9.304], [2.867, 5.302, 9.45], [9.862, 14.041, 11.161], [8.225, 6.764, 9.77], [0.857, 11.62, 6.337], [5.515, 7.678, 7.076], [0.242, 14.092, 3.796], [3.394, 1.011, 0.856], [2.758, 8.979, 7.903], [6.058, 0.714, 4.592], [3.735, 9.397, 4.233], [13.451, 8.676, 11.87], [13.466, 5.146, 10.896], [10.223, 4.989, 4.044], [5.378, 12.201, 2.289], [9.945, 4.965, 12.153], [3.101, 10.32, 13.787], [3.117, 6.068, 4.975], [0.524, 13.079, 11.951], [9.589, 10.392, 12.053], [11.49, 8.13, 3.182], [5.857, 1.01, 11.829], [5.037, 8.724, 10.805]]}}, "structure_relaxed_by_dft": {"cubic_cell_side_angstrom": 14.209, "positions_angstrom": {"Ge": [[13.516, 2.067, 3.366], [14.027, 5.518, 2.345], [10.148, 3.604, 2.076], [10.449, 8.03, 6.906], [1.838, 0.484, 5.614], [0.83, 13.743, 7.694], [12.917, 9.584, 14.08], [4.211, 3.964, 4.723], [11.312, 12.084, 11.846], [8.243, 2.545, 9.478], [11.196, 4.171, 14.097], [8.353, 3.157, 11.969], [8.473, 11.644, 13.888], [12.613, 5.384, 4.463], [1.649, 7.077, 1.644], [9.548, 1.277, 13.181], [5.878, 0.042, 6.894], [12.351, 12.002, 14.113], [6.292, 4.146, 6.037], [3.825, 6.334, 2.625], [6.22, 3.569, 8.502], [8.147, 5.838, 1.149], [2.353, 0.499, 11.702], [6.598, 8.455, 8.955], [3.306, 11.577, 3.135], [7.148, 6.413, 6.046], [0.363, 9.568, 7.547], [1.222, 3.955, 10.567], [9.956, 13.806, 2.667], [1.685, 11.278, 1.268], [4.153, 14.094, 13.25], [4.839, 11.852, 14.096], [14.027, 6.598, 12.796], [12.54, 6.059, 0.463], [2.649, 2.714, 6.078], [9.109, 5.997, 7.556], [11.096, 11.756, 2.005], [11.446, 1.528, 2.215], [3.129, 12.607, 5.374], [0.91, 4.306, 6.995], [7.647, 2.585, 4.727], [0.372, 9.262, 1.659], [10.545, 10.291, 7.975], [4.905, 11.948, 6.998], [2.735, 0.024, 9.343]], "Sb": [[12.12, 1.703, 13.793], [12.868, 6.803, 6.727], [7.522, 7.294, 3.516], [12.367, 13.735, 8.098], [10.498, 3.276, 8.259], [12.999, 10.348, 3.579], [8.071, 0.053, 8.412], [8.026, 0.025, 0.795], [8.951, 13.255, 5.144], [4.243, 1.797, 8.033], [5.538, 5.379, 10.297], [10.778, 8.09, 0.622], [6.622, 12.96, 10.56], [12.557, 11.27, 9.603], [12.061, 1.536, 10.175], [5.284, 8.568, 2.252], [9.39, 9.219, 4.711], [10.057, 1.777, 5.624], [2.581, 7.999, 10.283], [11.284, 11.706, 5.799], [5.914, 3.935, 12.906], [7.921, 10.786, 8.417], [4.357, 3.714, 2.078], [0.364, 13.522, 0.454], [6.935, 10.669, 5.729], [7.478, 3.186, 1.989]], "Se": [[13.215, 3.23, 5.495], [2.064, 6.325, 13.542], [6.318, 6.371, 13.802], [2.007, 2.792, 12.477], [0.865, 3.353, 2.105], [0.283, 8.306, 5.387], [0.385, 2.535, 8.824], [9.017, 10.496, 1.76], [6.511, 10.461, 13.213], [4.166, 12.293, 9.661], [2.87, 5.329, 9.376], [9.981, 14.082, 11.2], [8.133, 6.728, 9.734], [0.95, 11.691, 6.301], [5.335, 7.561, 7.13], [0.15, 14.168, 3.976], [3.255, 0.926, 0.891], [2.716, 9.217, 8.078], [6.11, 0.686, 4.585], [3.767, 9.444, 4.162], [13.562, 8.79, 11.916], [13.529, 5.32, 10.831], [10.272, 5.046, 4.035], [5.41, 12.224, 2.201], [9.906, 4.974, 12.25], [3.08, 10.305, 13.816], [3.059, 6.074, 4.914], [0.515, 13.252, 12.058], [9.621, 10.437, 12.094], [11.548, 8.183, 3.165], [5.966, 0.906, 11.981], [5.015, 8.693, 10.831]]}}, "run_times": ["melt and quench on a learned NEP in LAMMPS, and an anneal on PET-MAD-S 1.6, 6 runs (97 to 103 atoms): 957 to 1,499 s each on 4 vCPUs (AMD EPYC).", "r²SCAN+rVV10 relaxation in VASP, 6 runs (97 to 103 atoms): 545 to 1,735 s each on 16 vCPUs (AMD EPYC).", "r²SCAN response to a field in VASP, with no result: 9,550 s on 16 vCPUs (AMD EPYC).", "r²SCAN+rVV10 elastic constants in VASP, 6 runs (97 to 103 atoms): 728 to 1,429 s each on 16 vCPUs (AMD EPYC).", "HSE06 levels in VASP, 4 runs (97 to 103 atoms): 127 to 262 s each on 16 vCPUs (AMD EPYC).", "r²SCAN optical spectrum in VASP, 4 runs (97 to 103 atoms): 606 to 827 s each on 16 vCPUs (AMD EPYC).", "r²SCAN response to a field in VASP, 3 runs (97 to 103 atoms): 1,941 to 5,435 s each on 16 vCPUs (AMD EPYC).", "r²SCAN+rVV10 force constants in VASP, 2 runs (97 to 103 atoms): 530 to 867 s each on 16 vCPUs (AMD EPYC)."]}